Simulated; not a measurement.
{"formula": "Y2NCl3", "space_group": "Pbcn", "property": "lattice thermal conductivity", "of": {"temperature_K": 300}, "method": {"name": "the phonons' Boltzmann equation with three-phonon, four-phonon and isotope scattering, and wave-like tunnelling between branches, on forces from r²SCAN", "program": "The DFT code, phono3py 4.13 and FourPhonon 1.3, with our own scripts for the force constants", "known_error": "In our test of r²SCAN near 300 K on 44 crystals that are bonded in three dimensions, it lay typically 13% above single crystals' measured values and 50% above polycrystals', and one in ten was off by a factor of 2."}, "notes": ["The crystal is taken as perfectly ordered, and any mixing of its elements on one kind of site, as in a solid solution, would usually lower the conductivity, and greatly if their masses differ widely.", "The conductivity is a mean over directions, for the perfect lattice as it is at 0 K, whether or not that survives to this temperature.", "The force constants were fitted to the forces in 58 randomly displaced supercells, with Born charges found by perturbation theory with r²SCAN.", "The strongest bonds set the cubic forces' share, which says little of a loosely held atom.", "The carriers' medians are weighted by the heat that each mode carries, and that of the free path needn't be the product of the other two. These medians follow whichever modes still carry the heat, so more scattering can raise them.", "The carriers' speed along a direction is only its part that way, and the figures that name no direction are of the mean.", "Branches are counted from the lowest at each wavevector.", "The phonons' mesh has 315 wavevectors, and a listed mode's share of the heat is that of all its equivalent wavevectors together. The modes nearest Γ also stand for the longer waves that the mesh misses, so their shares, and those of the lowest frequencies, depend on the mesh.", "Tunnelling between branches is in the conductivity, and is left out of the shares of the heat and of the medians.", "An element's sites are numbered in the order in which the structure lists them.", "Wavevectors q are in the reciprocal axes of the conventional cell.", "The remaining notes are on the crystal's structure and ground state.", "The gap of a halide in r²SCAN is typically 25 to 35% too narrow, by our tests."], "structure": {"cell": {"a": 12.832, "b": 6.686, "c": 6.115}, "sites": [["Y", "8d", 0.0915, 0.1706, 0.0086], ["N", "4c", 0, 0.9869, 0.25], ["Cl", "4c", 0, 0.4922, 0.25], ["Cl", "8d", 0.2236, 0.1345, 0.3865]], "relaxed_in": "r²SCAN", "starting_structure": "a calculated one from the Materials Cloud three-dimensional crystals database, as copied in the data set Massive Atomic Diversity"}, "values": {"conductivity_W_per_m_K": 1.7, "conductivity_by_axis_W_per_m_K": {"a": 1.2, "b": 1.2, "c": 2.8}, "isotopically_pure_conductivity_W_per_m_K": 1.7, "conductivity_in_100_nm_grains_W_per_m_K": 1.5, "conductivity_by_axis_within_one_100_nm_grain_W_per_m_K": {"a": 0.99, "b": 1.1, "c": 2.5}, "frequency_below_which_heat_is_carried_in_100_nm_grains_cm-1": {"50%": 86, "90%": 485}, "percent_of_heat_by_the_lowest_three_branches_in_100_nm_grains": 33, "lattice_thermal_diffusivity_mm2_per_s": 1.0, "isochoric_heat_capacity_MJ_per_m3_K": 1.69, "heat_carriers": {"median_free_path_nm": 4.0, "median_speed_km_per_s": 2.3, "median_lifetime_ps": 1.8, "percent_of_heat_capacity_that_carries_half_the_heat": 3.2}, "heat_carriers_along_the_best_direction": {"median_speed_km_per_s": 2.3, "median_lifetime_ps": 1.3, "percent_of_heat_capacity_that_carries_half_the_heat": 2.4}, "heat_carriers_along_the_worst_direction": {"median_speed_km_per_s": 2.2, "median_lifetime_ps": 4.7, "percent_of_heat_capacity_that_carries_half_the_heat": 0.3}, "frequency_below_which_heat_is_carried_cm-1": {"50%": 79, "90%": 475}, "percent_of_heat_by_frequency_cm-1": {"0 to 100": 59, "100 to 200": 17, "200 to 300": 9, "300 to 400": 0, "400 to 500": 9, "500 to 600": 6}, "percent_of_heat_by_branch": {"1": 13, "2": 14, "3": 13, "4": 3, "5": 3, "6": 1, "7 to 72": 53}, "modes_that_carry_the_most_heat": [{"branch": 3, "at": "q = (1/5, 0, 0)", "equivalent_wavevectors": 2, "frequency_cm-1": 28, "speed_km_per_s": 5.3, "lifetime_ps": 18, "percent_of_heat": 2.8}, {"branch": 3, "at": "q = (0, 0, 1/9)", "equivalent_wavevectors": 2, "frequency_cm-1": 37, "speed_km_per_s": 5.7, "lifetime_ps": 10, "percent_of_heat": 2.3}, {"branch": 3, "at": "q = (1/5, 0, 1/9)", "equivalent_wavevectors": 4, "frequency_cm-1": 42, "speed_km_per_s": 5.0, "lifetime_ps": 8.1, "percent_of_heat": 2.2}, {"branch": 2, "at": "q = (1/5, 0, 1/9)", "equivalent_wavevectors": 4, "frequency_cm-1": 27, "speed_km_per_s": 3.4, "lifetime_ps": 14, "percent_of_heat": 1.9}, {"branch": 2, "at": "q = (1/5, 1/7, 1/9)", "equivalent_wavevectors": 8, "frequency_cm-1": 36, "speed_km_per_s": 3.6, "lifetime_ps": 5.5, "percent_of_heat": 1.6}, {"branch": 1, "at": "q = (1/5, 0, 0)", "equivalent_wavevectors": 2, "frequency_cm-1": 12, "speed_km_per_s": 2.3, "lifetime_ps": 49, "percent_of_heat": 1.5}, {"branch": 2, "at": "q = (0, 0, 1/9)", "equivalent_wavevectors": 2, "frequency_cm-1": 14, "speed_km_per_s": 2.3, "lifetime_ps": 38, "percent_of_heat": 1.4}, {"branch": 1, "at": "q = (1/5, 1/7, 1/9)", "equivalent_wavevectors": 8, "frequency_cm-1": 29, "speed_km_per_s": 2.6, "lifetime_ps": 8.6, "percent_of_heat": 1.3}], "heat_capacity_weighted_anharmonic_linewidth_percent_of_frequency": 3.9, "cubic_forces_at_classical_thermal_displacements_percent_of_harmonic": 15, "four_phonon_percent_of_heat_carrying_phonons_scattering": 11, "tunnelling_percent_of_conductivity": 20}, "ground_state": {"method": "r²SCAN", "program": "dft", "energy_above_hull_meV_per_atom": 0, "magnetic_order": "none"}, "notes_on_the_results": {"notes": ["The conductivity would be 11% higher without four-phonon scattering, and 2% lower in the relaxation-time approximation.", "Our own correction for the longest sound waves, which phono3py's mesh samples poorly, gives 7% of the conductivity.", "The grains' walls are taken to scatter every phonon. The conductivity in grains includes 0.35 W/(m K) of tunnelling, which was calculated again with the walls' scattering added to the modes' widths. The values by axis within one grain include tunnelling.", "Tunnelling isn't calculated again for the mean values without four-phonon scattering and with one isotope of each element, but is held at 0.35 W/(m K).", "By the fitted force constants, the lowest optical mode at Γ is 45 cm⁻¹, moving the atoms mostly along c, with 67% of its kinetic energy on Y and 27% on Cl (25% on Cl1); and the lowest mode of the waves that double the cell, at q = (1/2, 0, 0), is 29 cm⁻¹, moving the atoms mostly along c, with 60% of its kinetic energy on Y and 36% on Cl (21% on Cl2 and 15% on Cl1). Under 40 cm⁻¹ the fit can be off by tens of cm⁻¹, and can hide a weak instability. A mode can be low because its atoms are heavy, so these shares needn't show which atom is held most loosely.", "A separate calculation of its harmonic spectrum, by frozen waves, found no imaginary mode at its own wavevectors."]}, "run_times": {"this_property": ["Drawing of randomly displaced supercells: 2 s on 4 vCPUs (Intel Xeon).", "r²SCAN single point, 50 runs: from 9 s (96 atoms, 2 k-points) to 34 s (120 atoms, 6 k-points) on 16 vCPUs, summing to 12 min.", "r²SCAN single point, 12 runs (72 atoms, 2 k-points): 21 to 24 s each on 4 vCPUs (AMD EPYC), summing to 4.5 min.", "r²SCAN DFPT permittivity and Born charges with their ground state (24 atoms, 18 k-points, further k-points of its own for the field's response): 27 s on 16 vCPUs (AMD EPYC).", "phono3py and FourPhonon, phonon Boltzmann transport with three-phonon scattering and randomly sampled four-phonon processes, after a fit of force constants to given forces (24 atoms, 315 three-phonon q-points): 5.5 min on 16 vCPUs (AMD EPYC).", "Together these used 5.1 vCPU-hours."]}}